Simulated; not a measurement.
{"formula": "Nb3Te3S", "space_group": "P6_3/m", "property": "random alloy", "of": {"alloy": "Nb3(Te1-xSx)4", "x": 0.25}, "method": {"name": "r²SCAN+rVV10 on a special quasirandom cell of 56 atoms, at 0 K and without the entropy of mixing", "program": "The DFT code, and icet 4.0 for the arrangement", "known_error": "We have no test on such alloys, and in our tests on eight alloys of two metals, the mixing energy missed the measured or fitted one by 17 meV per atom on average, and by 48 in Cu–Au."}, "notes": ["Neither end member was found to have moments, and the cell was calculated without spin.", "The distances are means over each shared site's 4 or 6 nearest atoms.", "S is spread evenly over 2 kinds of site, though real atoms may prefer one.", "The formation energy is relative to bcc Nb, trigonal Te and orthorhombic S₈."], "values": {"mixing_energy_meV_per_atom": 46.0, "interaction_parameter_eV_per_shared_site": 0.429, "formation_energy_eV_per_atom": -0.703, "density_g_per_cm3": 6.74, "volume_Å3_per_atom": 24.42, "volume_above_vegards_law_percent": 0.9, "mean_nearest_neighbour_distances_Å": {"Nb–Te": 2.84, "Nb–S": 2.63}}, "structure": {"cell": {"a": 10.483, "c": 3.592}, "sites": [["Nb", "6h", 0.4884, 0.1037, 0.25], [{"Te": 0.75, "S": 0.25}, "2c", "1/3", "2/3", 0.25], [{"Te": 0.75, "S": 0.25}, "6h", 0.339, 0.2769, 0.25]], "relaxed_in": "r²SCAN+rVV10", "starting_structure": "one between the relaxed Nb3Te4 and Nb3S4, both begun in the structure of Nb3Te4, which is a measured one from the Crystallography Open Database"}, "ground_state": {"method": "r²SCAN+rVV10", "program": "dft", "energy_above_hull_meV_per_atom": 52}, "notes_on_the_results": {"notes": ["Among measured and predicted phases the hull is of Nb3Te4 (P6_3/m) and Nb6Te3S5 (P-6), and lies 6 meV per atom below the end members in this structure, from which the mixing energy is taken.", "The mixing energy takes the end members on their usual meshes, and would be 46.3 meV per atom with them on the cell's own k-points. In our tests on small cells of metals, the k-points left errors of up to 4 meV per atom in the mixing energy.", "The structure is the supercell's average, in Nb3Te4's symmetry, and the atoms lie up to 0.35 Å from its sites. A learned potential took the relaxation's first steps, and DFT finished it."]}, "run_times": {"this_property": ["r²SCAN+rVV10 single point, 5 runs (14 atoms): from 16 s to 55 s (both of those: 160 k-points, spin-polarised, light settings) on 4 vCPUs, summing to 3.0 min.", "r²SCAN+rVV10 relaxation (14 atoms, 160 k-points, 6 steps): 4 s on one H100 GPU.", "r²SCAN+rVV10 single point with band energies (14 atoms, 176 k-points, bands at 80 k-points): 14 s on 16 vCPUs (AMD EPYC).", "r²SCAN+rVV10 single point with density of states (14 atoms, 72 k-points, 576-point k-mesh for the density of states): 21 s on 4 vCPUs (Intel Xeon 6975P-C).", "r²SCAN+rVV10+SOC single point with density of states (14 atoms, 72 k-points, 576-point k-mesh for the density of states): 1.9 min on 16 vCPUs (AMD EPYC).", "The learned potential PET-MAD, first guess at the structure, which DFT may not use (14 atoms): 10 s on 4 vCPUs (Intel Xeon).", "r²SCAN+rVV10 single point, 2 runs (14 atoms): 12 s (176 k-points, light settings) and 19 s (63 k-points, spin-polarised) on 4 vCPUs (AMD EPYC).", "r²SCAN+rVV10 single point, 6 runs: from 7 s (14 atoms, 176 k-points, spin-polarised, light settings) to 2.5 min (56 atoms, 80 k-points) on 16 vCPUs (AMD EPYC), summing to 3.6 min.", "r²SCAN+rVV10 relaxation, 2 runs: 10 s (14 atoms, 176 k-points, 6 steps) and 5.5 min (56 atoms, 48 k-points, 7 steps) on 16 vCPUs (AMD EPYC).", "r²SCAN+rVV10 single point with band energies (14 atoms, 192 k-points, bands at 122 k-points): 9 s on 16 vCPUs (AMD EPYC).", "The learned potential PET-MAD, relaxations of the shaken end members, with the choice of their supercell (56 atoms): 28 s on 4 vCPUs (Intel Xeon).", "icet and the learned potential PET-MAD, search for a special quasirandom structure, and its relaxation to start DFT from (56 atoms): 54 s on 4 vCPUs (Intel Xeon).", "Together these used 3.4 vCPU-hours and 4 s of an H100.", "Of these, the runs added for a random alloy's supercell (methods run: r²SCAN+rVV10, a learned potential) used 2.9 vCPU-hours and 4 s of an H100.", "A calculation may also rest on runs that weren't added for it.", "Its runs, timed or not, include those on its pure end members."]}}